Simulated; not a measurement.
{"formula": "In2Ti5N3", "space_group": "R-3m", "property": "relaxed structure and formation energy", "method": {"name": "r²SCAN", "program": "dft", "known_error": "On compounds other than oxides and halides in our tests, it missed measured formation enthalpies by 0.06 eV per atom and volumes by 1.6% on average. Its competing phases and elements may have used any of our builds. Put on one zero, their energies agreed within 0.13 meV per atom in nine of ten, but about one magnetic run in fifty ended in another state."}, "notes": ["A learned potential took the relaxation's first steps, and DFT finished it. No distortion of lower symmetry was looked for, except any that an order of spins or orbitals brings, so the crystal may be unstable against one.", "The hull is built from a list of measured and predicted phases of these elements, in the same method. Most of those were relaxed by a learned potential and then loosely by DFT, which in a few left the potential's cell as it was.", "In our tests the cohesive energies of 22 transition metals missed by 0.4 eV per atom on average, and a compound carries its elements' errors in proportion.", "The states at the Fermi level are averaged over about 0.1 eV.", "A label such as Ti1 counts that element's sites, in the structure's order.", "Our list of phases has no other structure of this formula, so none was compared."], "structure": {"cell": {"a": 3.06, "c": 49.282}, "sites": [["In", "6c", 0, 0, 0.0953], ["Ti", "3a", 0, 0, 0], ["Ti", "6c", 0, 0, 0.1894], ["Ti", "6c", 0, 0, 0.2867], ["N", "3b", 0, 0, 0.5], ["N", "6c", 0, 0, 0.3585]], "relaxed_in": "r²SCAN", "before_relaxation": {"source": "a calculated one, made by putting other elements into a structure from the Materials Project or the Crystallography Open Database and relaxing it with the learned potential PET-OMat", "space_group": "R-3m", "cell": {"a": 3.084, "c": 49.349}, "sites": [["In", "6c", 0, 0, 0.0953], ["Ti", "3a", 0, 0, 0], ["Ti", "6c", 0, 0, 0.1892], ["Ti", "6c", 0, 0, 0.2868], ["N", "3b", 0, 0, 0.5], ["N", "6c", 0, 0, 0.3584]]}}, "values": {"formation_energy_eV_per_atom": -1.35, "energy_above_hull_meV_per_atom": 12, "cohesive_energy_eV_per_atom": 5.61, "band_gap_eV": 0.0, "states_at_fermi_level_per_eV_per_atom": 0.59, "unenhanced_sommerfeld_coefficient_mJ_per_K2_per_mol_of_atoms": 1.39, "density_g_per_cm3": 6.37, "volume_Å3_per_atom": 13.32, "magnetic_order": "none", "dimensions_of_bonding": 3, "is_polar": false, "nearest_neighbours_Å": {"Ti–N": 2.06, "In–Ti": 2.98}, "neighbours": {"In": "6 Ti at 2.98 Å and 6 In at 3.06 Å [anticuboctahedron]", "Ti1": "6 N at 2.16 Å and 12 Ti (6 at 2.90 and 6 at 3.06 Å) [TiN₆ octahedron]", "Ti2": "3 N at 2.09 Å, 9 Ti (3 at 2.86 and 6 at 3.06 Å) and 3 In at 2.98 Å", "Ti3": "3 N at 2.06 Å, 9 Ti (3 at 2.90 and 6 at 3.06 Å) and 3 In at 2.98 Å", "N1": "6 Ti at 2.09 Å [NTi₆ octahedron, angles 86 to 94°]", "N2": "6 Ti (3 at 2.06 and 3 at 2.16 Å) [NTi₆ octahedron, angles 87 to 96°]"}, "lowest_mixture_of_other_formulas": [{"formula": "Ti2InN", "space_group": "P6_3/mmc", "share_of_atoms": 0.6, "formation_energy_eV_per_atom": -1.21, "structure_is_from": "the Materials Project"}, {"formula": "InTi4N3", "space_group": "P6_3/mmc", "share_of_atoms": 0.4, "formation_energy_eV_per_atom": -1.591, "structure_is_by_analogy": true}], "energy_above_that_mixture_meV_per_atom": 12}, "notes_on_the_results": {"notes": ["Through its 6 N, Ti1 shares edges with 12 Ti, and corners with 6 Ti (Ti–N–Ti 176°). Through their 3 N, Ti2 and Ti3 each share edges with 3 Ti, and corners with 9 Ti (Ti–N–Ti 94 to 180°). That count leaves out In.", "The formation energy is relative to tetragonal In, ω-Ti (lower in r²SCAN than its usual form) and N₂ molecules.", "No lower state came from starting with parallel or opposed spins. The first, coarse run had moments, which died in the relaxation."]}, "run_times": {"relaxation_and_ground_state": ["The learned potential PET-MAD, first guess at the structure, which DFT may not use (10 atoms): 12 s on 4 vCPUs (Intel Xeon).", "r²SCAN single point, 11 runs: from 6 s (10 atoms, 289 k-points, light settings) to 32 s (20 atoms, 200 k-points, spin-polarised, light settings) on 4 vCPUs, summing to 2.4 min.", "r²SCAN single point (20 atoms, 200 k-points, spin-polarised, light settings): 35 s on 16 vCPUs (Intel Xeon).", "r²SCAN relaxation (10 atoms, 361 k-points, spin-polarised, 6 steps): 43 s on 4 vCPUs (Intel Xeon 6975P-C).", "r²SCAN relaxation (10 atoms, 361 k-points, spin-polarised, 6 steps): 16 s on 16 vCPUs (Intel Xeon).", "r²SCAN single point with band energies (10 atoms, 338 k-points, bands at 179 k-points): 21 s on 4 vCPUs (Intel Xeon 6975P-C).", "Together these used 28 vCPU-minutes."]}}